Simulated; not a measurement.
{"formula": "CaFeSbO5", "space_group": "C2/c", "property": "magnetic ground state among collinear orders", "method": {"name": "r²SCAN+U (U = 2.5 eV on Fe)", "program": "dft", "known_error": "On oxides and halides with a U in our tests, it told rightly whether a magnet has a net moment or is an antiferromagnet in 158 of 184, missed measured ordered moments by 0.3 μB on average, and gave an order to 10 of 11 that really have none. Its competing phases and elements may have used one too. Put on one zero, their energies agreed within 0.13 meV per atom in nine of ten, but about one magnetic run in fifty ended in another state."}, "notes": ["The moments are spins alone, and a site's is that within a sphere whose radius is about 0.4 of its atom's shortest bond.", "A label such as O2 counts that element's sites, in the structure's order.", "The values with spin–orbit coupling rest on a further run, with no atom moved and the spins started along c. All the others leave it out.", "In our tests on oxides, the gap in r²SCAN with a U missed measured ones by 0.5 eV on average, and was about as often too wide as too narrow."], "caution": "Some of these results are doubtful; see the notes after them.", "values": {"magnetic_order": "antiferromagnetic", "kind_of_order_is_decided_in_this_method": true, "net_moment_μB_per_formula_unit": 0.0, "site_moments_μB": {"Fe": [3.77, -3.77], "O2": [0.13, -0.13], "O3": [0.14, -0.14]}, "with_spin_orbit": {"sizes_of_spin_moments_μB": {"Fe": 3.77}}, "without_it_on_the_same_k_points": {"sizes_of_spin_moments_μB": {"Fe": 3.77}}, "list_of_orders": [{"order": "the ground state's order (spins opposed in all of the Fe–Fe pairs at 4.04 Å and none at 5.00 Å)", "energy_meV_per_magnetic_atom": -18.6}, {"order": "spins opposed in half of the Fe–Fe pairs at 4.04 Å and half at 5.00 Å", "energy_meV_per_magnetic_atom": -15.7}, {"order": "spins opposed in none of the Fe–Fe pairs at 4.04 Å and all at 5.00 Å", "energy_meV_per_magnetic_atom": -13.8}, {"order": "spins opposed in all of the Fe–Fe pairs at 4.04 Å and half at 5.00 Å", "energy_meV_per_magnetic_atom": -11.2}, {"order": "parallel spins", "energy_meV_per_magnetic_atom": 0}]}, "structure": {"cell": {"a": 6.744, "b": 9.213, "c": 7.348, "beta": 113.82}, "sites": [["Ca", "4e", 0, 0.3315, 0.25], ["Fe", "4e", 0, 0.6838, 0.25], ["Sb", "4a", 0, 0, 0], ["O", "4e", 0, 0.078, 0.25], ["O", "8f", 0.106, 0.1984, 0.6019], ["O", "8f", 0.1929, 0.4495, 0.9229]], "relaxed_in": "r²SCAN+U (U = 2.5 eV on Fe)", "starting_structure": "a calculated one from the Alexandria database"}, "ground_state": {"method": "r²SCAN+U", "program": "dft", "energy_above_hull_meV_per_atom": 42}, "notes_on_the_results": {"notes": ["By their coarse meshes of k-points, the list's energies can be several meV off.", "In a separate calculation of its elastic constants at 0 K, a strain lowered the structure's energy, so it came out mechanically unstable. These values are for it undistorted.", "Spins are opposed in all of the Fe–Fe pairs at 4.04 Å and in none at 5.00 Å. The spins form alternating (100) layers, 3.1 Å apart.", "This is the lowest state found from 11 collinear starts. The list's distances and energies, per Fe, are from rougher runs with fewer k-points, on the structure relaxed from parallel spins. With the full k-points, and relaxed only where that promised a gain, this state lies 18.5 meV per Fe below parallel spins. Relaxing this order promised next to no gain, so its structure is the one to which the parallel start relaxed. The list leaves out further states, from −10.0 up."]}}